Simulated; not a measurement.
{"formula": "Ta2NbRh9", "space_group": "P4/mmm", "property": "relaxed structure and formation energy", "method": {"name": "r²SCAN", "program": "our DFT code", "known_error": "On alloys and other crystals with few anions or none in our tests, it missed measured formation enthalpies by 0.05 eV per atom and volumes by 1.5% on average. Its competing phases and elements may have used any of our builds. Put on one zero, their energies agreed within 0.13 meV per atom in nine of ten, but about one magnetic run in fifty ended in another state."}, "notes": ["A learned potential took the relaxation's first steps, and DFT finished it. No distortion of lower symmetry was looked for, except any that an order of spins or orbitals brings, so the crystal may be unstable against one.", "The values with spin–orbit coupling rest on a further run, with no atom moved. All the others leave it out.", "The hull is built from a list of measured and predicted phases of these elements, in the same method. Most of those were relaxed by a learned potential and then loosely by DFT, which in a few left the potential's cell as it was.", "In our tests the cohesive energies of 22 transition metals missed by 0.4 eV per atom on average, and a compound carries its elements' errors in proportion.", "The states at the Fermi level are averaged over about 0.1 eV.", "A label such as Rh1 counts that element's sites, in the structure's order.", "The formation energy is relative to bcc Ta, bcc Nb and fcc Rh.", "Our list of phases has no other structure of this formula, so none was compared."], "structure": {"cell": {"a": 3.865, "c": 11.591}, "sites": [["Ta", "2g", 0, 0, 0.3334], ["Nb", "1a", 0, 0, 0], ["Rh", "1c", 0.5, 0.5, 0], ["Rh", "2e", 0, 0.5, 0.5], ["Rh", "2h", 0.5, 0.5, 0.3335], ["Rh", "4i", 0, 0.5, 0.167]], "relaxed_in": "r²SCAN", "before_relaxation": {"source": "a calculated one from the Alexandria database", "space_group": "P4/mmm", "cell": {"a": 3.901, "c": 11.702}, "sites": [["Ta", "2g", 0, 0, 0.3335], ["Nb", "1a", 0, 0, 0], ["Rh", "1c", 0.5, 0.5, 0], ["Rh", "2e", 0, 0.5, 0.5], ["Rh", "2h", 0.5, 0.5, 0.3336], ["Rh", "4i", 0, 0.5, 0.1672]]}}, "values": {"formation_energy_eV_per_atom": -0.625, "energy_above_hull_meV_per_atom": 2, "cohesive_energy_eV_per_atom": 6.57, "band_gap_eV": 0.0, "states_at_fermi_level_per_eV_per_atom": 0.48, "unenhanced_sommerfeld_coefficient_mJ_per_K2_per_mol_of_atoms": 1.12, "density_g_per_cm3": 13.24, "volume_Å3_per_atom": 14.43, "magnetic_order": "none", "formation_energy_with_spin_orbit_eV_per_atom": -0.624, "band_gap_with_spin_orbit_eV": 0.0, "states_at_fermi_level_with_spin_orbit_per_eV_per_atom": 0.48, "dimensions_of_bonding": 3, "is_polar": false, "nearest_neighbours_Å": {"Nb–Rh": 2.73, "Rh–Rh": 2.73, "Ta–Rh": 2.73}, "neighbours": {"Ta": "12 Rh at 2.73 Å [cuboctahedron]", "Nb": "12 Rh at 2.73 Å [cuboctahedron]", "Rh1": "4 Nb at 2.73 Å and 8 Rh at 2.73 Å [cuboctahedron]", "Rh2": "8 Rh at 2.73 Å and 4 Ta at 2.73 Å [cuboctahedron]", "Rh3": "8 Rh at 2.73 Å and 4 Ta at 2.73 Å [cuboctahedron]", "Rh4": "2 Ta at 2.73 Å, 8 Rh at 2.73 Å and 2 Nb at 2.73 Å [cuboctahedron]"}, "shortest_distances_of_other_pairs_Å": {"Ta–Ta": 3.86, "Ta–Nb": 3.86, "Nb–Nb": 3.86}, "lowest_mixture_of_other_formulas": [{"formula": "TaRh3", "space_group": "Pm-3m", "share_of_atoms": 0.667, "formation_energy_eV_per_atom": -0.649, "structure_is_from": "the Materials Project"}, {"formula": "NbRh3", "space_group": "P6_3/mmc", "share_of_atoms": 0.333, "formation_energy_eV_per_atom": -0.582, "structure_is_from": "the Materials Project"}], "energy_above_that_mixture_meV_per_atom": 2}, "repeats": [{"of": "relaxation and ground state", "report": ["VASP relaxed Ta₂NbRh₉ again in r²SCAN, from our DFT code's structure but with its own starting spins, with VASP's own PAW files and energies of the elements. Our DFT code's values are in brackets.", "It has space group P4/mmm, with a = 3.866 Å (3.865 Å), c = 11.592 Å (11.591 Å), and no atom shifted by more than 0.002 Å within the cell.", "Formation energy: −0.626 eV per atom (−0.625).", "Volume: 14.43 Å³ per atom (14.43).", "Gap: 0.00 eV (0.00)."], "run_times": {"this_calculation": ["The learned potential PET-OMat, finite-difference Hessian to precondition DFT's relaxation, 2 runs (12 atoms): 8 to 10 s each on 4 vCPUs (AMD EPYC)."]}}], "notes_on_the_results": {"notes": ["No lower state came from starting with parallel spins."]}, "run_times": {"relaxation_and_ground_state": ["The learned potential PET-MAD, first guess at the structure, which DFT may not use (12 atoms): 21 s on 4 vCPUs (AMD EPYC).", "Our DFT code, r²SCAN single point, 5 runs (12 atoms): from 10 s (243 k-points, light settings) to 29 s (50 k-points, spin-polarised) on 4 vCPUs, summing to 1.7 min.", "Our DFT code, r²SCAN relaxation (12 atoms, 256 k-points, 5 steps): 10 s on 16 vCPUs (AMD EPYC).", "Our DFT code, r²SCAN single point with band energies (12 atoms, 256 k-points, bands at 126 k-points): 10 s on 16 vCPUs (AMD EPYC).", "Our DFT code, r²SCAN single point with density of states (12 atoms, 128 k-points, 1,024-point k-mesh for the density of states): 27 s on 4 vCPUs (AMD EPYC).", "Our DFT code, r²SCAN+SOC single point with density of states (12 atoms, 128 k-points, 1,024-point k-mesh for the density of states): 22 s on 16 vCPUs (AMD EPYC).", "Together these used 21 vCPU-minutes."]}}